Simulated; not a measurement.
{"formula": "Hg5InI", "space_group": "Imm2", "property": "band gap", "method": {"name": "HSE06, without phonons or spin–orbit coupling, but for the values that name the coupling", "program": "dft", "known_error": "In our tests HSE06 closed several narrow gaps, of up to 0.3 eV, and an optical one of 0.75 eV. A zero can also be false where the real crystal has a lower symmetry."}, "notes": ["The calculation keeps the crystal's symmetry, so it could miss a gap that needs orbitals or charges to order, or atoms to pair."], "structure": {"cell": {"a": 6.478, "b": 6.854, "c": 9.969}, "sites": [["Hg", "2a", 0, 0, 0], ["Hg", "4c", 0.2609, 0, 0.2681], ["Hg", "4d", 0, 0.2818, 0.4661], ["In", "2a", 0, 0, 0.6966], ["I", "2b", 0, 0.5, 0.14]], "relaxed_in": "r²SCAN", "starting_structure": "a calculated one from the Alexandria database"}, "values": {"band_gap_eV": 0.0, "band_gap_with_spin_orbit_eV": 0.0}, "ground_state": {"method": "r²SCAN", "program": "dft", "energy_above_hull_meV_per_atom": 54, "band_gap_eV": 0.0, "band_gap_with_spin_orbit_eV": 0.0, "magnetic_order": "none"}, "notes_on_the_results": {"notes": ["When HSE06 is made self-consistent with spin–orbit coupling, any gap is still under 0.05 eV."]}, "run_times": {"this_property": ["HSE06 single point with band energies (7 atoms, 75 k-points, bands at 4 k-points): 39 s on 16 vCPUs (Intel Xeon).", "HSE06+SOC single point with band energies (7 atoms, 75 k-points, bands at 2 k-points): 3.9 min on 32 vCPUs (Intel Xeon).", "Together these used 2.2 vCPU-hours."]}}